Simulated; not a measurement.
{"material": "amorphous SiO₂/largely crystalline HfO₂ with an oxide layer of 50% Eu and 50% Nb", "family": "dipole layers between amorphous silica and largely crystalline hafnia", "design": {"dopant": "Eu", "codopant": "Nb", "share": 50}, "added_cations_1e14_per_cm2": {"Eu": 3.63, "Nb": 3.63}, "method": "Learned potentials made this structure. NEP89 quenched the two films, and PET-MAD relaxed them, and then, with every mass set to 25 u, melted the middle of the stack at 5000 K, held it at 3200 K for 4.5 ps, cooled it to 1400 K in 9 ps and then to 100 K, and relaxed it. r²SCAN in VASP at 420 eV (PAW, Γ point, dipole correction) then relaxed it for up to 12 steps, towards 0.12 eV/Å. Atoms tagged 0 stayed where the potentials put them, and those tagged 2 moved as one body. A threshold shift is the vacuum step of a blank, which is the same stack with a layer of HfO₂, less this stack's. The learned potential is poor for open 4f shells, so it melted Y in place of Eu, and only the DFT relaxation tells the two apart. There Eu is trivalent, with its 4f electrons held in the core, so their levels are left out of the gap. Our DFT code has no PAW file of Eu, Gd or Yb with 4f in the core, so VASP calculated these cells. The undoped ones are our DFT code's.", "check_against_measurements": "This method missed its check: for six elements, differences between mean shifts were 0.32 V off, where 0.25 was allowed and predicting no change gives 0.44. That supports a large change's direction, and not its size. The other quantities are unchecked. No measured shift was compared for Eu. No measured shift was compared for Nb.", "limits": "There is no silicon channel, gate metal or fixed charge, and the layer was put at the interface by hand. The potentials have no explicit long-range electrostatics. PET-MAD's energies favour large dipoles more than r²SCAN's do, so it probably exaggerates differences between layers. The slab's free faces can set its gap. The melt's height is fixed by an assumed volume for each oxide, which the added thickness mostly repeats.", "note": "This is one small glass. Its step scatters from glass to glass by 0.6 to 1.2 V, depending on the layer, so only the mean of many is a prediction. A state's shares are of its weight inside VASP's PAW spheres, and another division would give other shares.", "zero_of_the_shifts": "The blank only adds HfO₂ to HfO₂, which should shift nothing, yet its vacuum step lies 0.26 ± 0.05 V from that of the stack with no layer, for an unknown cause. So the zero of these shifts is unsure by about that much, and those from the blank were mostly more negative than the measured ones. This layer's mean shift is negative from the blank and positive from the stack with no layer, so the calculation doesn't show which way it moves a threshold.", "threshold_shift_of_all_cells_V": {"mean": -0.213, "standard_error": 0.067, "cells": 127, "mean_from_the_stack_with_no_layer": 0.052}, "r2SCAN": {"vacuum_step_hafnia_less_silica_eV": -1.12, "slab_gap_eV": 3.099, "highest_filled_state_shares": {"Si": 0.0, "O": 0.9, "Hf": 0.08, "Nb": 0.01, "Eu": 0.02}, "lowest_empty_state_shares": {"Si": 0.0, "O": 0.12, "Hf": 0.06, "Nb": 0.81, "Eu": 0.01}, "threshold_shift_V": -0.273, "largest_force_left_eV_per_angstrom": 0.097, "dopants": {"Eu": {"effective_coordination_number": 5.2, "oxygen_bond_angstrom": 2.312, "share_of_its_oxygens_on_Si": 0.25, "share_of_its_oxygens_on_Hf": 0.65}, "Nb": {"effective_coordination_number": 4.64, "oxygen_bond_angstrom": 1.954, "share_of_its_oxygens_on_Si": 0.0, "share_of_its_oxygens_on_Hf": 0.72}}, "Si_O_Si_bridges": 47, "oxygens_on_one_Si": 3, "O_O_bonds": 0}, "structure_from_the_learned_potentials": {"cell_angstrom": [10.5, 10.5, 30.0], "elements": "Si O O O O O O O O O Si Si O Si O O O O O Si O O Si Si Si O O Si O O O O O Si Si Si Si O O O Si O Si O O Si O Si O O O O O O O Si Si O O Si O Si Si O O Si O O O O O Si Hf Hf O Hf Hf O O O Hf O Hf O O O O O O O O O O O Hf Hf O O O O O O O O O O O Hf O O O Hf O Hf Hf O Hf O O Hf O Hf Hf O O Hf O O Hf O O Hf Hf O Hf O O O Hf O Hf O O Hf O O O O Nb Eu O O Eu Eu O Nb O O Nb O O O O O O Eu Nb O", "tags": "010010000000111110100001100110100011110101010110101010110010011000011110111212122212222222211122112221121221121212111212122211122111212111121221111111111111111111111111", "positions_angstrom": [[1.001, 0.464, 6.489], [0.823, 9.154, 10.156], [0.733, 9.462, 5.862], [10.414, 1.648, 6.147], [2.126, 1.414, 11.039], [9.079, 9.995, 8.826], [3.467, 5.588, 7.701], [7.79, 6.24, 5.5], [2.524, 7.428, 5.876], [0.857, 7.606, 7.813], [3.625, 1.691, 6.952], [9.263, 5.832, 6.083], [9.951, 2.779, 11.934], [4.176, 9.542, 11.865], [8.254, 1.126, 12.9], [7.572, 3.758, 12.395], [7.094, 6.492, 11.931], [1.061, 4.887, 8.05], [0.437, 10.259, 12.453], [0.24, 6.236, 8.443], [2.949, 3.075, 7.439], [9.174, 3.035, 8.18], [0.988, 7.881, 6.211], [7.927, 5.145, 11.623], [2.95, 4.642, 11.6], [4.939, 6.402, 5.552], [7.831, 2.153, 6.122], [0.633, 1.409, 11.775], [0.115, 6.351, 10.022], [4.55, 7.909, 7.633], [4.743, 1.851, 10.364], [6.599, 3.22, 8.18], [0.977, 0.293, 8.094], [2.572, 4.368, 8.313], [8.31, 2.347, 11.892], [0.068, 10.361, 9.349], [0.283, 6.121, 11.584], [7.429, 8.918, 10.664], [10.41, 6.859, 5.491], [5.372, 8.532, 12.294], [3.802, 6.824, 6.668], [7.838, 2.246, 10.336], [9.294, 2.764, 6.557], [7.98, 4.792, 10.014], [5.089, 1.95, 6.284], [6.382, 7.784, 11.241], [2.902, 4.365, 9.95], [7.906, 3.385, 9.157], [1.044, 1.9, 13.362], [3.947, 0.714, 8.186], [2.198, 7.504, 15.525], [9.305, 6.053, 7.707], [10.324, 1.057, 10.376], [6.349, 5.993, 7.662], [3.684, 5.754, 12.435], [3.626, 1.77, 11.532], [7.565, 9.588, 9.156], [6.233, 4.165, 5.726], [0.579, 7.546, 12.268], [6.339, 5.727, 6.056], [6.504, 0.295, 8.931], [4.97, 0.548, 9.397], [1.15, 8.97, 11.73], [2.498, 0.951, 6.041], [7.126, 8.416, 8.137], [6.422, 2.822, 6.593], [9.533, 4.225, 5.831], [9.441, 5.479, 12.227], [5.616, 7.177, 9.943], [3.45, 3.193, 12.277], [4.435, 9.8, 10.281], [5.906, 7.376, 8.368], [2.018, 8.457, 20.264], [8.845, 2.934, 20.371], [7.078, 9.514, 20.929], [8.842, 7.077, 24.081], [5.328, 8.339, 20.351], [1.838, 8.332, 22.496], [9.203, 6.764, 19.318], [1.842, 0.357, 22.691], [3.591, 9.744, 22.98], [5.341, 8.332, 22.498], [5.388, 2.994, 20.408], [0.094, 5.928, 24.504], [3.591, 3.121, 24.451], [8.841, 5.605, 22.694], [0.091, 8.367, 24.453], [5.339, 3.081, 22.495], [7.087, 3.12, 24.45], [7.09, 8.37, 24.456], [3.592, 0.68, 24.505], [1.64, 6.765, 19.103], [8.596, 9.597, 18.679], [5.27, 6.969, 18.526], [3.591, 4.492, 22.98], [0.091, 9.742, 22.982], [2.724, 8.9, 12.085], [10.315, 4.745, 17.092], [0.092, 3.119, 24.449], [7.09, 0.68, 24.509], [1.842, 3.082, 22.495], [3.662, 7.099, 20.469], [10.449, 4.357, 20.793], [3.592, 5.93, 24.507], [3.732, 4.251, 20.818], [8.84, 8.332, 22.498], [5.343, 0.356, 22.69], [4.985, 3.496, 16.839], [3.868, 1.738, 19.778], [5.34, 5.606, 22.691], [8.622, 4.21, 18.769], [7.091, 9.742, 22.984], [9.069, 9.066, 15.269], [1.843, 7.077, 24.078], [10.495, 3.812, 13.793], [8.428, 1.753, 17.337], [5.559, 8.187, 16.889], [8.84, 0.356, 22.695], [1.701, 4.197, 14.637], [5.342, 1.827, 24.078], [9.04, 4.736, 14.852], [8.841, 1.828, 24.08], [5.34, 7.077, 24.08], [7.089, 5.931, 24.504], [3.618, 9.58, 20.883], [3.9, 0.437, 18.188], [7.566, 7.082, 17.26], [0.092, 0.68, 24.505], [1.842, 1.829, 24.078], [6.99, 7.048, 20.435], [0.155, 8.345, 17.286], [0.159, 5.336, 18.966], [7.09, 4.493, 22.98], [0.122, 9.121, 20.802], [0.092, 4.493, 22.979], [5.704, 1.55, 17.59], [7.128, 1.737, 19.875], [5.142, 7.124, 15.396], [8.722, 8.413, 20.41], [1.844, 5.607, 22.688], [7.142, 5.722, 18.982], [3.587, 8.371, 24.45], [8.84, 3.081, 22.496], [3.477, 5.53, 19.106], [1.898, 4.218, 18.926], [1.338, 10.376, 15.474], [2.245, 9.673, 18.558], [3.773, 5.094, 17.095], [8.801, 8.516, 16.986], [2.747, 2.278, 14.811], [4.105, 0.562, 12.572], [10.334, 1.777, 20.034], [3.568, 5.79, 14.775], [9.805, 0.401, 14.365], [5.441, 9.701, 18.795], [7.276, 0.651, 18.17], [5.44, 4.314, 18.871], [7.04, 9.683, 16.744], [8.856, 3.756, 16.436], [3.876, 9.425, 16.642], [3.367, 1.955, 16.888], [4.454, 3.62, 14.963], [6.985, 4.088, 16.646], [1.305, 4.894, 11.949], [7.064, 4.269, 20.858], [1.795, 2.619, 20.329], [1.888, 8.966, 16.517], [9.824, 2.452, 15.244]]}, "structure_after_r2SCAN": {"cell_angstrom": [10.5, 10.5, 30.0], "elements": "Si O O O O O O O O O Si Si O Si O O O O O Si O O Si Si Si O O Si O O O O O Si Si Si Si O O O Si O Si O O Si O Si O O O O O O O Si Si O O Si O Si Si O O Si O O O O O Si Hf Hf O Hf Hf O O O Hf O Hf O O O O O O O O O O O Hf Hf O O O O O O O O O O O Hf O O O Hf O Hf Hf O Hf O O Hf O Hf Hf O O Hf O O Hf O O Hf Hf O Hf O O O Hf O Hf O O Hf O O O O Nb Eu O O Eu Eu O Nb O O Nb O O O O O O Eu Nb O", "tags": "010010000000111110100001100110100011110101010110101010110010011000011110111212122212222222211122112221121221121212111212122211122111212111121221111111111111111111111111", "positions_angstrom": [[1.001, 0.464, 6.489], [0.817, 9.187, 10.168], [0.733, 9.462, 5.862], [10.414, 1.648, 6.147], [2.158, 1.479, 10.978], [9.079, 9.995, 8.826], [3.467, 5.588, 7.701], [7.79, 6.24, 5.5], [2.524, 7.428, 5.876], [0.857, 7.606, 7.813], [3.625, 1.691, 6.952], [9.263, 5.832, 6.083], [9.986, 2.838, 11.909], [4.187, 9.592, 11.87], [8.29, 1.21, 12.938], [7.603, 3.818, 12.4], [7.113, 6.524, 11.921], [1.061, 4.887, 8.05], [0.478, 10.346, 12.45], [0.24, 6.236, 8.443], [2.949, 3.075, 7.439], [9.174, 3.035, 8.18], [0.988, 7.881, 6.211], [7.952, 5.185, 11.601], [3.015, 4.702, 11.552], [4.939, 6.402, 5.552], [7.831, 2.153, 6.122], [0.67, 1.49, 11.736], [0.15, 6.413, 10.01], [4.55, 7.909, 7.633], [4.775, 1.886, 10.34], [6.599, 3.22, 8.18], [0.977, 0.293, 8.094], [2.572, 4.368, 8.313], [8.343, 2.412, 11.906], [0.062, 10.382, 9.349], [0.313, 6.195, 11.568], [7.428, 8.934, 10.665], [10.41, 6.859, 5.491], [5.371, 8.567, 12.296], [3.802, 6.824, 6.668], [7.847, 2.269, 10.357], [9.294, 2.764, 6.557], [7.985, 4.807, 9.995], [5.089, 1.95, 6.284], [6.377, 7.806, 11.244], [2.919, 4.364, 9.927], [7.906, 3.385, 9.157], [1.148, 2.016, 13.281], [3.947, 0.714, 8.186], [2.499, 7.751, 15.409], [9.305, 6.053, 7.707], [10.341, 1.094, 10.359], [6.349, 5.993, 7.662], [3.808, 5.833, 12.294], [3.647, 1.829, 11.497], [7.565, 9.588, 9.156], [6.233, 4.165, 5.726], [0.585, 7.61, 12.276], [6.339, 5.727, 6.056], [6.504, 0.295, 8.931], [4.978, 0.568, 9.392], [1.157, 9.035, 11.741], [2.498, 0.951, 6.041], [7.126, 8.416, 8.137], [6.422, 2.822, 6.593], [9.533, 4.225, 5.831], [9.476, 5.522, 12.158], [5.616, 7.196, 9.944], [3.494, 3.255, 12.244], [4.446, 9.831, 10.288], [5.906, 7.376, 8.368], [2.35, 8.716, 20.154], [9.154, 3.238, 20.238], [7.423, 9.788, 20.785], [9.18, 7.359, 23.934], [5.656, 8.588, 20.232], [2.176, 8.614, 22.349], [9.529, 7.083, 19.098], [2.179, 0.639, 22.544], [3.928, 10.026, 22.833], [5.678, 8.614, 22.351], [5.719, 3.274, 20.292], [0.432, 6.21, 24.357], [3.928, 3.403, 24.304], [9.179, 5.887, 22.548], [0.429, 8.649, 24.306], [5.677, 3.363, 22.348], [7.424, 3.402, 24.303], [7.428, 8.652, 24.309], [3.93, 0.962, 24.358], [1.977, 7.04, 19.003], [8.924, 9.802, 18.565], [5.538, 7.221, 18.426], [3.929, 4.774, 22.833], [0.429, 10.024, 22.836], [2.732, 8.955, 12.083], [10.628, 5.03, 16.985], [0.429, 3.401, 24.302], [7.428, 0.962, 24.362], [2.179, 3.364, 22.348], [3.989, 7.372, 20.368], [10.742, 4.642, 20.641], [3.929, 6.212, 24.36], [4.069, 4.537, 20.688], [9.178, 8.614, 22.351], [5.68, 0.638, 22.544], [5.233, 3.67, 16.74], [4.272, 1.99, 19.681], [5.678, 5.888, 22.544], [8.9, 4.487, 18.622], [7.428, 10.024, 22.838], [9.398, 9.024, 15.173], [2.18, 7.359, 23.931], [10.685, 3.936, 13.721], [8.745, 1.954, 17.269], [5.874, 8.394, 16.76], [9.178, 0.638, 22.548], [1.898, 4.311, 14.538], [5.679, 2.109, 23.931], [9.296, 4.941, 14.764], [9.178, 2.11, 23.933], [5.678, 7.359, 23.934], [7.427, 6.213, 24.358], [3.959, 9.853, 20.74], [4.249, 0.655, 18.126], [7.791, 7.186, 17.147], [0.429, 0.962, 24.358], [2.18, 2.111, 23.931], [7.323, 7.325, 20.288], [0.514, 8.563, 17.24], [0.487, 5.633, 18.821], [7.427, 4.775, 22.833], [0.453, 9.373, 20.675], [0.43, 4.775, 22.832], [6.013, 1.71, 17.417], [7.426, 2.044, 19.774], [5.417, 7.348, 15.284], [9.054, 8.669, 20.282], [2.181, 5.889, 22.541], [7.399, 5.952, 18.873], [3.925, 8.653, 24.303], [9.178, 3.363, 22.349], [3.793, 5.806, 18.998], [2.21, 4.519, 18.8], [1.636, 10.664, 15.398], [2.581, 9.932, 18.473], [4.077, 5.306, 16.998], [9.118, 8.585, 16.932], [2.919, 2.344, 14.77], [4.115, 0.624, 12.556], [10.589, 2.051, 19.844], [3.81, 5.952, 14.675], [9.89, 0.541, 14.396], [5.813, 9.932, 18.683], [7.582, 0.834, 18.119], [5.757, 4.566, 18.746], [7.407, 9.833, 16.618], [9.117, 3.978, 16.391], [4.22, 9.663, 16.566], [3.625, 2.175, 16.912], [4.686, 3.737, 14.891], [7.219, 4.231, 16.527], [1.374, 4.993, 11.926], [7.391, 4.57, 20.726], [2.116, 2.838, 20.155], [2.198, 9.219, 16.436], [10.066, 2.645, 15.206]]}, "run_times": ["melt and quench of 2 cells with the learned potential PET-MAD, 64 runs (168 atoms): 2,501 to 6,194 s each on 4 vCPUs (AMD EPYC, Intel Xeon).", "r²SCAN relaxation in VASP, 128 runs (168 atoms): 1,434 to 18,487 s each on 16 vCPUs (AMD EPYC, Intel Xeon).", "HSE06 single point in VASP, 4 runs (168 atoms): 1,682 to 2,807 s each on 16 vCPUs (AMD EPYC, Intel Xeon)."]}